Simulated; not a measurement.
{"formula": "Cu2Al2Te3Se", "space_group": "C2", "property": "point defect", "of": {"defect": "Cu on Al's site"}, "method": {"name": "HSE06 supercell at one k-point, with the atoms held where r²SCAN+rVV10 left them after a search in PBEsol, and corrected for its size", "program": "VASP 6.6.1, with our DFT code for the band gap and the permittivities, and pydefect 0.10.1 for the correction", "known_error": "This sort of defect wasn't checked systematically, but donors' levels deeper than 0.1 eV were 0.3 eV from measured ones on average, and anion vacancies' 0.5 eV."}, "notes": ["Charges from +4 to −4 were calculated, in a supercell of 48 atoms whose images lie 11.0 Å apart. There, at one mean-value k-point, away from Γ, VASP relaxed 26 defect structures with PBEsol, and then, with r²SCAN+rVV10, the best at each charge that the defect held. A relaxation stops, often at its first step in the second functional, once it is predicted to gain under 4 meV more in the first or 8 meV in the second, and that gain is counted. One that runs out of steps may have up to 50 meV left. The size correction (after Kumagai and Oba) uses a static permittivity of 9.7 to 10.1 by axis.", "Where Cu has a partly filled d or f shell, its levels are less sure, since its structures and spins come from semilocal functionals, and a hybrid too can misplace such a shell.", "Each charge's spin was chosen at a k-point that splits degenerate levels, and in PBEsol unless another came close there, so a higher one may be the true one. Only the nearest neighbours are listed, so longer bonds may be left out.", "The remaining notes are on the crystal's structure and ground state.", "r²SCAN+rVV10 puts Cu's and Ag's filled d levels too high, so such a compound's gap is typically 0.6 to 1.1 eV too narrow, and can close."], "caution": "Some of these results are doubtful; see the notes after them.", "structure": {"cell": {"a": 13.076, "b": 5.901, "c": 5.909, "beta": 116.39}, "sites": [["Cu", "4c", 0.1195, 0, 0.8569], ["Al", "4c", 0.1204, 0.474, 0.3827], ["Te", "2a", 0, 0.7421, 0], ["Te", "4c", 0.2498, 0.7359, 0.7594], ["Se", "2b", 0, 0.236, 0.5]], "relaxed_in": "r²SCAN+rVV10", "starting_structure": "a calculated one from the Open Quantum Materials Database"}, "values": {"host_band_gap_eV": 2.05, "stable_charges": [0, -1, -2], "transition_levels": [{"charges": "0/-1", "above_valence_band_eV": null, "below_conduction_band_eV": null}, {"charges": "-1/-2", "above_valence_band_eV": 0.78, "below_conduction_band_eV": 1.27}]}, "ground_state": {"method": "r²SCAN+rVV10", "program": "our DFT code", "energy_above_hull_meV_per_atom": 13, "magnetic_order": "none"}, "notes_on_the_results": {"notes": ["VASP then ran HSE06 on five of the defect's structures and on the perfect cell, with the atoms held. Those are the states that were stable in r²SCAN or might become so, with any other spin that lay lowest in PBEsol but that neither of the two could hold, and the hybrid hasn't tested any other charge. The valence-band top is the perfect cell's highest level, moved by r²SCAN's step from its k-point to the true top, and the gap of 2.0 eV is HSE06's by our DFT code. These values leave out spin–orbit coupling, which narrows the ground state's gap by 0.10 eV.", "A carrier is widely spread in the hybrid. In so small a cell its exchange with itself and the size correction then make its level too deep, so that isn't settled. In our tests such acceptors came out 0.15 to 0.35 eV deeper than measured.", "As the Fermi level rises through the gap, the defect's charge goes from 0 to −1, then −2. (0/−1) isn't settled, and came out 0.28 eV above the valence-band top and 1.76 eV below the conduction-band bottom. (−1/−2) lies 0.78 eV above the valence-band top and 1.27 eV below the conduction-band bottom. No positive state was found to be stable in the gap (though the crossing (+1/0) lies only 0.04 eV inside the valence band).", "Counting from the valence-band top, the study from r²SCAN+rVV10's energies, in the same gap, has (0/−1) not settled; (−1/−2) at 1.14 eV. Not all of that study's levels are settled.", "At a charge of −2, it has 1 Se at 2.41 Å and 3 Te at 2.56 Å, where Al had 1 Se at 2.43 Å and 3 Te at 2.62 Å. At a charge of −1, with one unpaired electron and 42% of the atoms' spin on one Cu and two Te, it has 1 Se at 2.41 Å and 3 Te at 2.55 to 2.58 Å, where Al had 1 Se at 2.43 Å and 3 Te at 2.62 Å. At a charge of 0, with two unpaired electrons and 42% of the atoms' spin on one Cu, three Te and one Se, it has 1 Se at 2.41 Å and 3 Te at 2.56 Å, where Al had 1 Se at 2.43 Å and 3 Te at 2.62 Å.", "At a charge of 0 a carrier has a wide orbital, which in so small a cell gains up to 0.11 eV too much by exchange with itself, so it may be bound that much less."]}, "run_times": {"this_property": ["Our DFT code, r²SCAN single point, 2 runs (8 atoms): 12 s (48 k-points) and 21 s (200 k-points) on 4 vCPUs (AMD EPYC).", "Our DFT code, r²SCAN single point with band energies, 3 runs (8 atoms): from 11 s (48 k-points, bands at 20 k-points) to 24 s (48 k-points, bands at 106 k-points) on 4 vCPUs (AMD EPYC), summing to 57 s.", "Our DFT code, HSE06 single point with band energies (8 atoms, 75 k-points, bands at 3 k-points): 2.0 min on 16 vCPUs (AMD EPYC).", "Our DFT code, r²SCAN DFPT Γ-point phonons, permittivity and Born charges with their ground state (8 atoms, 128 k-points, further k-points of its own for the field's response): 1.7 min on 16 vCPUs (AMD EPYC).", "pydefect, finite-size charge corrections, 33 runs: 2 to 3 s each on 4 vCPUs (AMD EPYC), summing to 83 s.", "Its runs, timed or not, include those on the perfect crystal, and the semilocal search for the defect's structures."]}}